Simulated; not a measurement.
{"material": "amorphous Hf₀.₇Al₀.₃O₁.₈₅ on AlGaAs₂", "family": "amorphous insulators on silicon, germanium and other cubic channels", "design": {"channel": "AlGaAs2", "host": "Hf", "guest": "Al", "share": 0.3, "nitrogen": 0}, "what": "one periodic stack of amorphous Hf₀.₇Al₀.₃O₁.₈₅ and AlGaAs₂(001), with two interfaces", "formula": "Al38Ga24Hf33As40O99", "method": "A stack is periodic, with two abrupt interfaces on AlGaAs₂(001), and has no native oxide, interlayer, hydrogen or fixed charge. Both of the channel's faces end in Al and Ga. The insulator has just enough extra anions to take the electrons of the faces' cut bonds. The channel is an unstrained, ordered cell of eight atoms, and not a random alloy. The insulator was melted and quenched between the faces by the learned potential PET-MAD, with every mass set to 25 u, under restraints that keep the channel whole, its back bonds free of anions, the anions apart and the film unpolarised. Then r²SCAN relaxed it for up to about eight steps at one k-point, with the channel's inner planes held, and lined up the two sides by the potentials at their atoms. The insulator's edges are medians over 6 cells of the glass alone, which PET-MAD quenched and r²SCAN relaxed. They are from PBE0 with 1/ε∞ of exact exchange, in one snapshot of PET-MAD's zero-point and 300 K vibrations. The channel's edges are HSE06's at r²SCAN's lattice, with the valence edge raised as spin–orbit coupling raises r²SCAN's. The code is our DFT code, but for the channel's lattice and spin–orbit shift and the glass's ε∞, which are VASP's.", "check_against_measurements": {"summary": "This method failed its check, against internal photoemission from one group on 12 channels and photoemission from seven groups on silicon. Between channels, a change in the insulator's conduction edge over the channel's valence edge was 0.68 eV off (root mean square), where 0.5 was allowed and predicting no change gives 0.70. A change of insulator was 0.69 eV off for electrons, against 0.64, and 0.87 for holes, against 0.92. Without silica, both were about twice as far off as predicting no change. Against internal photoemission, the conduction edges of insulators other than silica lay 0.5 eV too low on silicon, on average, and 0.5 eV too high on germanium. Barriers for holes were 0.7 eV too high on average, and Al₂O₃'s and HfO₂'s on silicon 0.9 to 2.3 eV too high. Nine of the alloy channels weren't compared, SiGe among them. The channel's gap, which the barrier for electrons subtracts, is unchecked, as are the density, the permittivity and the bonds.", "properties": {}}, "caveats": ["The potential feels no long-range field, and it sets where the ions near the interface end up, and so the interface's dipole. Melting eight pairs again in r²SCAN moved their mean barriers by up to 0.7 eV, and the standard errors leave that out.", "A stack has a gap if r²SCAN gives it over 0.3 eV at its one k-point. The others are averaged in, and the mean is unsound if they are the majority.", "By our own rule, a cell is partly crystallised if its cations' strongest Bragg peak is over half a perfect crystal's. Glassy ones have 0.15 to 0.4 of it, and some lie between.", "The hybrid's gaps of these glasses can miss those of real films by about 2 eV either way. Silica's is 9.9 eV against a measured 8.9 (Afanas'ev and Stesmans, 2000)."], "this_stack": {"electron_barrier_ev": 1.494, "hole_barrier_ev": 3.148, "r2scan_gap_at_one_k_point_ev": 2.021}, "mean_of_all_stacks": {"electron_barrier_ev": 1.351, "hole_barrier_ev": 3.29, "percent_with_a_gap": 100.0}, "partly_crystallised": false, "strongest_bragg_peak_of_the_cations": 0.176, "mean_atom_of_the_channel_faces": {"bonds_to_insulator_anions": 2.312, "bonds_to_insulator_cations": 0.312, "bonds_along_the_face": 0.0, "share_with_under_four_bonds": 0.0}, "largest_force_left_ev_angstrom": 0.077, "quench_ps": 13.8, "structure_from_learned_potential": {"lattice_angstrom": [[11.347, 0.0, 0.0], [0.0, 11.347, 0.0], [0.0, 0.0, 31.082]], "sites_fractional": [["Al", 0.0069, 0.0308, 0.4551], ["Ga", 0.2138, 0.2506, 0.4374], ["Al", 0.0275, 0.5921, 0.4718], ["Ga", 0.2713, 0.7652, 0.4582], ["Al", 0.4765, 0.0157, 0.4617], ["Ga", 0.704, 0.2213, 0.4742], ["Al", 0.4997, 0.5314, 0.4512], ["Ga", 0.714, 0.7549, 0.4533], ["As", 0.0884, 0.3923, 0.406], ["As", 0.3706, 0.1315, 0.4069], ["As", 0.1267, 0.882, 0.4146], ["As", 0.3705, 0.6356, 0.4048], ["As", 0.6202, 0.3713, 0.4188], ["As", 0.8571, 0.1288, 0.4122], ["As", 0.6094, 0.8946, 0.4098], ["As", 0.8741, 0.6386, 0.4178], ["Al", 0.9876, 0.2424, 0.3645], ["Ga", 0.2489, 0.9978, 0.3644], ["Al", 0.0014, 0.7554, 0.3673], ["Ga", 0.2428, 0.4975, 0.3646], ["Al", 0.5038, 0.2552, 0.3655], ["Ga", 0.7515, 0.9997, 0.3652], ["Al", 0.5043, 0.7562, 0.3637], ["Ga", 0.7513, 0.4956, 0.3698], ["As", 0.1246, 0.125, 0.3194], ["As", 0.3754, 0.375, 0.3194], ["As", 0.1246, 0.625, 0.3194], ["As", 0.3754, 0.875, 0.3194], ["As", 0.6246, 0.125, 0.3194], ["As", 0.8754, 0.375, 0.3194], ["As", 0.6246, 0.625, 0.3194], ["As", 0.8754, 0.875, 0.3194], ["Al", 0.0, 0.0, 0.2738], ["Ga", 0.25, 0.25, 0.2738], ["Al", 0.0, 0.5, 0.2738], ["Ga", 0.25, 0.75, 0.2738], ["Al", 0.5, 0.0, 0.2738], ["Ga", 0.75, 0.25, 0.2738], ["Al", 0.5, 0.5, 0.2738], ["Ga", 0.75, 0.75, 0.2738], ["As", 0.1246, 0.375, 0.2282], ["As", 0.3754, 0.125, 0.2282], ["As", 0.1246, 0.875, 0.2282], ["As", 0.3754, 0.625, 0.2282], ["As", 0.6246, 0.375, 0.2282], ["As", 0.8754, 0.125, 0.2282], ["As", 0.6246, 0.875, 0.2282], ["As", 0.8754, 0.625, 0.2282], ["Al", 0.0, 0.25, 0.1825], ["Ga", 0.25, 0.0, 0.1825], ["Al", 0.0, 0.75, 0.1825], ["Ga", 0.25, 0.5, 0.1825], ["Al", 0.5, 0.25, 0.1825], ["Ga", 0.75, 0.0, 0.1825], ["Al", 0.5, 0.75, 0.1825], ["Ga", 0.75, 0.5, 0.1825], ["As", 0.1246, 0.125, 0.1369], ["As", 0.3754, 0.375, 0.1369], ["As", 0.1246, 0.625, 0.1369], ["As", 0.3754, 0.875, 0.1369], ["As", 0.6246, 0.125, 0.1369], ["As", 0.8754, 0.375, 0.1369], ["As", 0.6246, 0.625, 0.1369], ["As", 0.8754, 0.875, 0.1369], ["Al", 0.0023, 0.9942, 0.0941], ["Ga", 0.2587, 0.2478, 0.0914], ["Al", 0.0031, 0.4966, 0.092], ["Ga", 0.2598, 0.7432, 0.0888], ["Al", 0.501, 0.9966, 0.0901], ["Ga", 0.7508, 0.2512, 0.0934], ["Al", 0.4986, 0.5013, 0.0884], ["Ga", 0.7538, 0.7477, 0.0897], ["As", 0.1297, 0.3711, 0.0488], ["As", 0.3833, 0.1289, 0.0421], ["As", 0.1187, 0.8648, 0.0487], ["As", 0.3853, 0.6241, 0.0351], ["As", 0.6286, 0.369, 0.0466], ["As", 0.881, 0.1252, 0.051], ["As", 0.6159, 0.8611, 0.0458], ["As", 0.8892, 0.6212, 0.0437], ["Al", 0.0221, 0.2255, 0.006], ["Ga", 0.2228, 0.0155, 0.0108], ["Al", 0.029, 0.7269, 0.9959], ["Ga", 0.2242, 0.5113, 0.9989], ["Al", 0.5319, 0.2405, 0.9937], ["Ga", 0.7454, 0.004, 0.0136], ["Al", 0.5323, 0.7206, 0.9795], ["Ga", 0.7466, 0.5037, 0.0041], ["O", 0.7322, 0.0374, 0.5866], ["Hf", 0.22, 0.5648, 0.6677], ["Al", 0.2059, 0.8654, 0.6906], ["O", 0.1782, 0.0088, 0.7144], ["Al", 0.5806, 0.6948, 0.5255], ["O", 0.9508, 0.944, 0.4976], ["O", 0.2429, 0.9878, 0.8734], ["O", 0.3736, 0.6266, 0.631], ["O", 0.3954, 0.0642, 0.7497], ["O", 0.413, 0.4908, 0.4984], ["O", 0.9838, 0.7848, 0.9467], ["O", 0.5758, 0.3475, 0.6875], ["O", 0.9482, 0.9403, 0.753], ["O", 0.5098, 0.8633, 0.9523], ["Hf", 0.9919, 0.818, 0.8024], ["O", 0.3597, 0.9118, 0.6806], ["Hf", 0.3613, 0.9045, 0.9125], ["O", 0.5715, 0.0023, 0.6729], ["Hf", 0.552, 0.6233, 0.6189], ["O", 0.5137, 0.7247, 0.7001], ["O", 0.0997, 0.1539, 0.4721], ["O", 0.7456, 0.4531, 0.9448], ["Hf", 0.3406, 0.9287, 0.5387], ["O", 0.8136, 0.8082, 0.826], ["O", 0.1742, 0.2268, 0.7334], ["O", 0.8457, 0.2463, 0.5011], ["O", 0.7749, 0.6843, 0.8979], ["O", 0.9703, 0.1873, 0.7936], ["Al", 0.6699, 0.5894, 0.9255], ["O", 0.1691, 0.0006, 0.5359], ["Al", 0.2528, 0.4851, 0.5018], ["O", 0.9271, 0.833, 0.5864], ["O", 0.4674, 0.059, 0.9123], ["O", 0.2384, 0.9477, 0.9554], ["O", 0.8474, 0.7363, 0.6904], ["O", 0.2898, 0.3715, 0.8006], ["O", 0.6916, 0.9365, 0.8781], ["Hf", 0.3841, 0.6541, 0.7451], ["Hf", 0.6225, 0.9914, 0.9337], ["Hf", 0.7527, 0.8705, 0.5734], ["O", 0.0253, 0.4302, 0.767], ["Hf", 0.234, 0.1788, 0.5379], ["O", 0.0191, 0.6871, 0.7674], ["Hf", 0.4254, 0.3097, 0.6518], ["O", 0.3848, 0.3119, 0.7208], ["O", 0.2286, 0.4181, 0.9468], ["Hf", 0.0499, 0.8619, 0.5369], ["O", 0.5028, 0.4361, 0.6109], ["O", 0.2513, 0.719, 0.7046], ["O", 0.9425, 0.5772, 0.5961], ["O", 0.1444, 0.681, 0.619], ["O", 0.9622, 0.998, 0.896], ["Al", 0.2606, 0.5042, 0.8324], ["Hf", 0.0055, 0.2948, 0.5027], ["Hf", 0.9718, 0.6971, 0.6401], ["O", 0.145, 0.9109, 0.7961], ["O", 0.0504, 0.8444, 0.6745], ["O", 0.1411, 0.6373, 0.9743], ["O", 0.3453, 0.148, 0.6626], ["O", 0.5945, 0.6403, 0.4723], ["O", 0.4248, 0.1245, 0.8302], ["Hf", 0.968, 0.3448, 0.8187], ["Hf", 0.5113, 0.9029, 0.7236], ["O", 0.1835, 0.5902, 0.4676], ["O", 0.3815, 0.0893, 0.5047], ["O", 0.6647, 0.6375, 0.9818], ["Hf", 0.1134, 0.043, 0.9185], ["Al", 0.2863, 0.1271, 0.7137], ["O", 0.2233, 0.7854, 0.5226], ["O", 0.2981, 0.74, 0.9026], ["O", 0.6448, 0.5061, 0.8746], ["O", 0.5359, 0.1717, 0.6161], ["Hf", 0.2475, 0.2378, 0.8447], ["O", 0.7867, 0.6179, 0.7722], ["O", 0.7969, 0.4736, 0.7117], ["O", 0.5932, 0.6993, 0.8321], ["O", 0.0022, 0.4725, 0.5098], ["O", 0.013, 0.6912, 0.5179], ["O", 0.8266, 0.9976, 0.6738], ["O", 0.6305, 0.1202, 0.9801], ["O", 0.3958, 0.88, 0.4768], ["Hf", 0.9411, 0.5538, 0.7367], ["Hf", 0.7116, 0.1046, 0.6451], ["O", 0.5897, 0.004, 0.7808], ["Hf", 0.5155, 0.1421, 0.5494], ["O", 0.5995, 0.0937, 0.4883], ["O", 0.44, 0.8642, 0.8508], ["Hf", 0.1088, 0.6693, 0.9032], ["O", 0.362, 0.612, 0.8077], ["O", 0.5348, 0.5333, 0.7444], ["O", 0.2783, 0.4078, 0.6501], ["Hf", 0.8652, 0.8501, 0.9031], ["O", 0.6647, 0.5558, 0.6591], ["O", 0.1574, 0.6062, 0.8481], ["O", 0.1247, 0.3737, 0.8502], ["O", 0.0798, 0.2447, 0.5556], ["O", 0.6182, 0.2883, 0.5297], ["Al", 0.0407, 0.5666, 0.5543], ["O", 0.5685, 0.273, 0.7771], ["O", 0.1032, 0.1094, 0.982], ["O", 0.767, 0.2688, 0.6495], ["O", 0.3057, 0.8656, 0.6002], ["O", 0.008, 0.7794, 0.8665], ["Hf", 0.4352, 0.6653, 0.867], ["O", 0.2021, 0.543, 0.5527], ["Hf", 0.075, 0.074, 0.7639], ["O", 0.4747, 0.3417, 0.9581], ["O", 0.5199, 0.6502, 0.9247], ["O", 0.914, 0.2997, 0.8823], ["Al", 0.7162, 0.4008, 0.6714], ["O", 0.3282, 0.0897, 0.5821], ["Hf", 0.4211, 0.0068, 0.6303], ["O", 0.6523, 0.7701, 0.6075], ["Al", 0.522, 0.3745, 0.74], ["O", 0.6504, 0.8067, 0.7533], ["Al", 0.2512, 0.3613, 0.7448], ["O", 0.3903, 0.285, 0.5537], ["O", 0.3755, 0.2772, 0.8861], ["Hf", 0.7473, 0.3599, 0.8886], ["O", 0.5058, 0.9668, 0.568], ["O", 0.1456, 0.2026, 0.8983], ["Al", 0.3695, 0.3961, 0.9229], ["Hf", 0.5134, 0.4137, 0.5479], ["O", 0.0078, 0.5307, 0.911], ["O", 0.3623, 0.5027, 0.8796], ["Hf", 0.6432, 0.8673, 0.8181], ["O", 0.2111, 0.1121, 0.8036], ["O", 0.3874, 0.8312, 0.7669], ["Al", 0.9097, 0.8891, 0.6995], ["O", 0.7782, 0.9327, 0.9582], ["O", 0.2223, 0.3318, 0.4938], ["Hf", 0.2889, 0.6963, 0.5799], ["Hf", 0.0571, 0.3685, 0.918], ["Al", 0.4924, 0.18, 0.8785], ["O", 0.0399, 0.5697, 0.6818], ["O", 0.2673, 0.5131, 0.7297], ["Hf", 0.7514, 0.6128, 0.8363], ["O", 0.9679, 0.315, 0.967], ["O", 0.6078, 0.57, 0.5582], ["O", 0.8197, 0.4429, 0.8316], ["O", 0.445, 0.7269, 0.5499], ["Hf", 0.6771, 0.6441, 0.7206], ["Hf", 0.3165, 0.9583, 0.8096], ["O", 0.6999, 0.7972, 0.5164], ["O", 0.6376, 0.2249, 0.8841], ["Al", 0.5079, 0.1367, 0.7816]]}, "structure_after_r2scan": {"lattice_angstrom": [[11.347, 0.0, 0.0], [0.0, 11.347, 0.0], [0.0, 0.0, 31.082]], "sites_fractional": [["Al", 0.0087, 0.0268, 0.4549], ["Ga", 0.2146, 0.2484, 0.438], ["Al", 0.0295, 0.5878, 0.4709], ["Ga", 0.2731, 0.7615, 0.4582], ["Al", 0.4774, 0.0136, 0.4616], ["Ga", 0.709, 0.215, 0.4728], ["Al", 0.5016, 0.5294, 0.4504], ["Ga", 0.7164, 0.753, 0.4531], ["As", 0.0899, 0.3902, 0.4065], ["As", 0.3706, 0.131, 0.4074], ["As", 0.129, 0.8797, 0.4147], ["As", 0.3712, 0.6338, 0.4045], ["As", 0.6222, 0.369, 0.4191], ["As", 0.8576, 0.1255, 0.4121], ["As", 0.6108, 0.8925, 0.4101], ["As", 0.875, 0.638, 0.4178], ["Al", 0.9875, 0.2421, 0.3646], ["Ga", 0.2492, 0.9981, 0.3642], ["Al", 0.0012, 0.7551, 0.3672], ["Ga", 0.2424, 0.4964, 0.3645], ["Al", 0.5033, 0.2553, 0.3656], ["Ga", 0.75, 0.9985, 0.3646], ["Al", 0.5045, 0.756, 0.3635], ["Ga", 0.7515, 0.4955, 0.3697], ["As", 0.1246, 0.125, 0.3194], ["As", 0.3754, 0.375, 0.3194], ["As", 0.1246, 0.625, 0.3194], ["As", 0.3754, 0.875, 0.3194], ["As", 0.6246, 0.125, 0.3194], ["As", 0.8754, 0.375, 0.3194], ["As", 0.6246, 0.625, 0.3194], ["As", 0.8754, 0.875, 0.3194], ["Al", 0.0, 0.0, 0.2738], ["Ga", 0.25, 0.25, 0.2738], ["Al", 0.0, 0.5, 0.2738], ["Ga", 0.25, 0.75, 0.2738], ["Al", 0.5, 0.0, 0.2738], ["Ga", 0.75, 0.25, 0.2738], ["Al", 0.5, 0.5, 0.2738], ["Ga", 0.75, 0.75, 0.2738], ["As", 0.1246, 0.375, 0.2282], ["As", 0.3754, 0.125, 0.2282], ["As", 0.1246, 0.875, 0.2282], ["As", 0.3754, 0.625, 0.2282], ["As", 0.6246, 0.375, 0.2282], ["As", 0.8754, 0.125, 0.2282], ["As", 0.6246, 0.875, 0.2282], ["As", 0.8754, 0.625, 0.2282], ["Al", 0.0, 0.25, 0.1825], ["Ga", 0.25, 0.0, 0.1825], ["Al", 0.0, 0.75, 0.1825], ["Ga", 0.25, 0.5, 0.1825], ["Al", 0.5, 0.25, 0.1825], ["Ga", 0.75, 0.0, 0.1825], ["Al", 0.5, 0.75, 0.1825], ["Ga", 0.75, 0.5, 0.1825], ["As", 0.1246, 0.125, 0.1369], ["As", 0.3754, 0.375, 0.1369], ["As", 0.1246, 0.625, 0.1369], ["As", 0.3754, 0.875, 0.1369], ["As", 0.6246, 0.125, 0.1369], ["As", 0.8754, 0.375, 0.1369], ["As", 0.6246, 0.625, 0.1369], ["As", 0.8754, 0.875, 0.1369], ["Al", 0.0022, 0.9941, 0.0937], ["Ga", 0.2597, 0.2468, 0.0917], ["Al", 0.004, 0.4955, 0.0919], ["Ga", 0.2602, 0.7426, 0.089], ["Al", 0.5016, 0.9955, 0.0899], ["Ga", 0.7512, 0.2505, 0.0936], ["Al", 0.4993, 0.5005, 0.0881], ["Ga", 0.754, 0.747, 0.0901], ["As", 0.1315, 0.3699, 0.0488], ["As", 0.3848, 0.1287, 0.0418], ["As", 0.1193, 0.8641, 0.0485], ["As", 0.3864, 0.6246, 0.0346], ["As", 0.6296, 0.3682, 0.0463], ["As", 0.8805, 0.1247, 0.0505], ["As", 0.6172, 0.8592, 0.0453], ["As", 0.89, 0.6219, 0.0437], ["Al", 0.0224, 0.2255, 0.0062], ["Ga", 0.224, 0.015, 0.0109], ["Al", 0.0313, 0.7254, 0.996], ["Ga", 0.226, 0.5096, 0.9988], ["Al", 0.5342, 0.2383, 0.9937], ["Ga", 0.7451, 0.0036, 0.013], ["Al", 0.5356, 0.721, 0.9796], ["Ga", 0.7489, 0.5029, 0.004], ["O", 0.7335, 0.0345, 0.5858], ["Hf", 0.2234, 0.562, 0.6677], ["Al", 0.2101, 0.8627, 0.6907], ["O", 0.1829, 0.0059, 0.7146], ["Al", 0.5845, 0.6893, 0.5248], ["O", 0.9528, 0.9398, 0.4974], ["O", 0.246, 0.9904, 0.8738], ["O", 0.3773, 0.6222, 0.6308], ["O", 0.3994, 0.0614, 0.7495], ["O", 0.4155, 0.4877, 0.4976], ["O", 0.9856, 0.7829, 0.9468], ["O", 0.5794, 0.3475, 0.6871], ["O", 0.9523, 0.9384, 0.7525], ["O", 0.5121, 0.8626, 0.952], ["Hf", 0.9945, 0.8168, 0.8024], ["O", 0.3628, 0.9092, 0.6806], ["Hf", 0.3628, 0.9033, 0.9129], ["O", 0.5758, 0.9984, 0.6725], ["Hf", 0.5549, 0.6178, 0.6169], ["O", 0.5153, 0.7218, 0.7009], ["O", 0.1003, 0.1507, 0.4718], ["O", 0.7465, 0.4515, 0.9445], ["Hf", 0.3411, 0.9276, 0.5386], ["O", 0.8162, 0.8043, 0.8248], ["O", 0.1787, 0.2249, 0.7327], ["O", 0.8488, 0.241, 0.5012], ["O", 0.7771, 0.6823, 0.8976], ["O", 0.9774, 0.186, 0.795], ["Al", 0.6716, 0.5882, 0.9255], ["O", 0.1704, 0.9981, 0.536], ["Al", 0.2554, 0.4831, 0.5013], ["O", 0.9297, 0.8299, 0.5863], ["O", 0.4694, 0.0574, 0.9118], ["O", 0.2402, 0.9459, 0.9556], ["O", 0.8533, 0.733, 0.6906], ["O", 0.2914, 0.3682, 0.8007], ["O", 0.694, 0.9345, 0.8772], ["Hf", 0.3873, 0.652, 0.7456], ["Hf", 0.6249, 0.9906, 0.9328], ["Hf", 0.7554, 0.8673, 0.5728], ["O", 0.0228, 0.4295, 0.7675], ["Hf", 0.2368, 0.1771, 0.5386], ["O", 0.0201, 0.6847, 0.7681], ["Hf", 0.4303, 0.3066, 0.6514], ["O", 0.391, 0.3071, 0.7212], ["O", 0.2296, 0.4146, 0.9467], ["Hf", 0.0516, 0.8583, 0.5366], ["O", 0.507, 0.4322, 0.6099], ["O", 0.2544, 0.716, 0.7048], ["O", 0.9484, 0.5739, 0.596], ["O", 0.1489, 0.6799, 0.6193], ["O", 0.9646, 0.9958, 0.8965], ["Al", 0.2614, 0.5007, 0.8328], ["Hf", 0.0078, 0.2913, 0.5031], ["Hf", 0.9766, 0.6947, 0.6396], ["O", 0.1476, 0.9102, 0.7969], ["O", 0.0553, 0.8426, 0.6743], ["O", 0.1426, 0.6353, 0.9742], ["O", 0.3496, 0.1453, 0.6626], ["O", 0.5968, 0.6381, 0.4714], ["O", 0.429, 0.122, 0.8297], ["Hf", 0.9699, 0.3435, 0.8195], ["Hf", 0.5147, 0.9004, 0.7234], ["O", 0.1856, 0.5877, 0.4672], ["O", 0.3844, 0.0873, 0.5049], ["O", 0.6672, 0.6364, 0.9815], ["Hf", 0.1154, 0.042, 0.9188], ["Al", 0.2906, 0.1243, 0.7136], ["O", 0.2267, 0.7826, 0.523], ["O", 0.2994, 0.7385, 0.9029], ["O", 0.6454, 0.5052, 0.8745], ["O", 0.5395, 0.1679, 0.616], ["Hf", 0.2478, 0.2347, 0.8447], ["O", 0.7878, 0.6139, 0.7719], ["O", 0.7991, 0.4727, 0.7108], ["O", 0.5945, 0.698, 0.8317], ["O", 0.0031, 0.4692, 0.5091], ["O", 0.0154, 0.6882, 0.517], ["O", 0.8306, 0.9933, 0.6728], ["O", 0.6336, 0.1183, 0.9799], ["O", 0.3983, 0.8779, 0.4772], ["Hf", 0.9431, 0.5531, 0.7361], ["Hf", 0.7156, 0.1007, 0.6446], ["O", 0.5927, 0.0009, 0.7801], ["Hf", 0.5201, 0.1389, 0.549], ["O", 0.6018, 0.0898, 0.4877], ["O", 0.4387, 0.861, 0.8509], ["Hf", 0.1115, 0.6691, 0.9031], ["O", 0.3651, 0.6072, 0.8079], ["O", 0.5388, 0.53, 0.7448], ["O", 0.2836, 0.4048, 0.6506], ["Hf", 0.8671, 0.8484, 0.9036], ["O", 0.6671, 0.5534, 0.6582], ["O", 0.1613, 0.6066, 0.8481], ["O", 0.1275, 0.3741, 0.8501], ["O", 0.0824, 0.242, 0.556], ["O", 0.6221, 0.2844, 0.5299], ["Al", 0.0427, 0.5632, 0.5533], ["O", 0.5759, 0.2686, 0.7762], ["O", 0.1052, 0.1103, 0.982], ["O", 0.7693, 0.2652, 0.6494], ["O", 0.3109, 0.8619, 0.5999], ["O", 0.0098, 0.7784, 0.8664], ["Hf", 0.4359, 0.6633, 0.8671], ["O", 0.2041, 0.5403, 0.5522], ["Hf", 0.0795, 0.0731, 0.7637], ["O", 0.4772, 0.3386, 0.9576], ["O", 0.5223, 0.6497, 0.9244], ["O", 0.9153, 0.3, 0.8829], ["Al", 0.7198, 0.3989, 0.6704], ["O", 0.33, 0.087, 0.5825], ["Hf", 0.4243, 0.0039, 0.63], ["O", 0.6583, 0.7655, 0.6073], ["Al", 0.5277, 0.3717, 0.74], ["O", 0.6547, 0.8041, 0.7528], ["Al", 0.2578, 0.3577, 0.7445], ["O", 0.3941, 0.2824, 0.5539], ["O", 0.3754, 0.2739, 0.886], ["Hf", 0.7478, 0.359, 0.8886], ["O", 0.5078, 0.9637, 0.5678], ["O", 0.1436, 0.2016, 0.8976], ["Al", 0.3709, 0.3928, 0.923], ["Hf", 0.5169, 0.4094, 0.5466], ["O", 0.0104, 0.5297, 0.9103], ["O", 0.3634, 0.4994, 0.8799], ["Hf", 0.6471, 0.8646, 0.8174], ["O", 0.2167, 0.1109, 0.8025], ["O", 0.3904, 0.8288, 0.767], ["Al", 0.9144, 0.8863, 0.6992], ["O", 0.7793, 0.9299, 0.9578], ["O", 0.2247, 0.3292, 0.4942], ["Hf", 0.2924, 0.6929, 0.5798], ["Hf", 0.0588, 0.3676, 0.9186], ["Al", 0.4934, 0.1781, 0.8782], ["O", 0.0438, 0.5671, 0.6817], ["O", 0.2725, 0.5093, 0.7293], ["Hf", 0.7523, 0.6111, 0.8361], ["O", 0.9693, 0.3179, 0.9679], ["O", 0.6144, 0.5643, 0.557], ["O", 0.8206, 0.4407, 0.8319], ["O", 0.4506, 0.7174, 0.5509], ["Hf", 0.6796, 0.6405, 0.7202], ["Hf", 0.3197, 0.9566, 0.8097], ["O", 0.702, 0.7934, 0.5165], ["O", 0.6384, 0.2238, 0.8838], ["Al", 0.512, 0.1338, 0.7812]]}, "definitions": "The barrier for holes is the channel's valence edge less the insulator's, and that for electrons is the insulator's conduction edge less the channel's. By our own rule, the glass's valence edge passes over one filled level for every 20 anions, which in oxides usually puts it 0.2 to 0.7 eV under the highest, and with nitrogen can put it further. Its conduction edge passes over up to as many empty levels that are spread over fewer than ten atoms.", "run_times": ["r²SCAN and HSE06 on the channel's crystal in our DFT code (8 atoms): 41 s on 16 vCPUs (AMD EPYC).", "melt, quench and vibrations of the glass with PET-MAD, 6 runs (114 atoms): 2,317 to 2,909 s each on 4 vCPUs (AMD EPYC).", "r²SCAN relaxation of the glass in our DFT code, 6 runs (114 atoms): 196 to 564 s each on 16 vCPUs (AMD EPYC, Intel Xeon).", "levels of the glass in our DFT code, once with HSE06 and twice with dielectric-dependent PBE0, 6 runs (114 atoms): 466 to 752 s each on 16 vCPUs (AMD EPYC).", "melt and quench of the insulator on the channel with PET-MAD, 10 runs (234 atoms): 655 to 1,083 s each on 16 vCPUs (AMD EPYC, Intel Xeon).", "r²SCAN relaxation of the stack in our DFT code, 10 runs (234 atoms): 246 to 493 s each on 16 vCPUs (AMD EPYC, Intel Xeon)."]}